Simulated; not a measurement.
{"formula": "BaNi9As5", "space_group": "P6_3/mmc", "property": "relaxed structure and formation energy", "method": {"name": "r²SCAN", "program": "dft", "known_error": "On compounds other than oxides and halides in our tests, it missed measured formation enthalpies by 0.06 eV per atom and volumes by 1.6% on average. Its competing phases and elements may have used one too. Put on one zero, their energies agreed within 0.13 meV per atom in nine of ten, but about one magnetic run in fifty ended in another state."}, "notes": ["A learned potential took the relaxation's first steps, and DFT finished it. No distortion of lower symmetry was looked for, except any that an order of spins or orbitals brings, so the crystal may be unstable against one.", "The hull is built from a list of measured and predicted phases of these elements, in the same method. Most of those were relaxed by a learned potential and then loosely by DFT, which in a few left the potential's cell as it was.", "In our tests the cohesive energies of 22 transition metals missed by 0.4 eV per atom on average, and a compound carries its elements' errors in proportion.", "The states at the Fermi level are averaged over about 0.1 eV.", "A label such as Ni1 counts that element's sites, in the structure's order.", "The formation energy is relative to bcc Ba, ferromagnetic fcc Ni and black As (not its usual form).", "Our list of phases has no other structure of this formula, so none was compared."], "values": {"formation_energy_eV_per_atom": -0.484, "energy_above_hull_meV_per_atom": 0, "cohesive_energy_eV_per_atom": 4.37, "band_gap_eV": 0.0, "states_at_fermi_level_per_eV_per_atom": 0.62, "unenhanced_sommerfeld_coefficient_mJ_per_K2_per_mol_of_atoms": 1.46, "density_g_per_cm3": 7.93, "volume_Å3_per_atom": 14.52, "magnetic_order": "none", "dimensions_of_bonding": 3, "is_polar": false, "nearest_neighbours_Å": {"Ni–As": 2.24, "Ba–As": 3.44}, "neighbours": {"Ba": "6 As at 3.44 Å [6 more As at 3.93 Å]", "Ni1": "4 As (2 at 2.24 and 2 at 2.57 Å) and 6 Ni (2 at 2.50 and 4 at 2.60 Å) [NiAs₄ tetrahedron, uneven bonds, angles 101 to 112°]", "Ni2": "4 As (2 at 2.35, 1 at 2.40 and 1 at 2.41 Å) and 5 Ni (1 at 2.53, 2 at 2.60 and 2 at 2.64 Å)", "As1": "9 Ni (3 at 2.40, 3 at 2.41 and 3 at 2.57 Å)", "As2": "6 Ni (2 at 2.24 and 4 at 2.35 Å) and 2 Ba at 3.44 Å"}, "shortest_distances_of_other_pairs_Å": {"Ba–Ni": 3.58}, "lowest_mixture_of_other_formulas": [{"formula": "BaNi8As4", "space_group": "I4/m", "share_of_atoms": 0.667, "formation_energy_eV_per_atom": -0.453, "structure_is_from": "OQMD"}, {"formula": "Ni11As8", "space_group": "P4_12_12", "share_of_atoms": 0.195, "formation_energy_eV_per_atom": -0.309, "structure_is_from": "the Materials Project"}, {"formula": "BaNi5As3", "space_group": "Cmcm", "share_of_atoms": 0.139, "formation_energy_eV_per_atom": -0.537, "structure_is_by_analogy": true}], "energy_above_that_mixture_meV_per_atom": -48}, "structure": {"cell": {"a": 6.7, "c": 11.204}, "sites": [["Ba", "2a", 0, 0, 0], ["Ni", "6h", 0.2089, 0.4178, 0.25], ["Ni", "12k", 0.4645, 0.929, 0.6069], ["As", "4f", "1/3", "2/3", 0.0603], ["As", "6h", 0.8272, 0.6544, 0.25]], "relaxed_in": "r²SCAN", "before_relaxation": {"source": "a calculated one from the Materials Project", "space_group": "P6_3/mmc", "cell": {"a": 6.699, "c": 11.225}, "sites": [["Ba", "2a", 0, 0, 0], ["Ni", "6h", 0.2091, 0.4182, 0.25], ["Ni", "12k", 0.4643, 0.9286, 0.6066], ["As", "4f", "1/3", "2/3", 0.0604], ["As", "6h", 0.8272, 0.6544, 0.25]]}}, "notes_on_the_results": {"notes": ["Through its 6 As, Ba shares faces with 2 Ba, edges with 6 Ni, and corners with 24 Ni. Through its 4 As, Ni1 shares edges with 2 Ba and 6 Ni, and corners with 14 Ni (Ni–As–Ni 112 to 175°). Through its 4 As, Ni2 shares edges with 6 Ni, and corners with 4 Ba and 14 Ni (Ni–As–Ni 112 to 175°).", "The relaxed crystal is itself among the listed phases, one from the Materials Project, and the Materials Project or the COD lists a sample in its space group.", "No lower state came from starting with parallel or opposed spins."]}, "run_times": {"relaxation_and_ground_state": ["r²SCAN single point, 2 runs (30 atoms): 26 s (108 k-points, light settings) and 64 s (32 k-points, spin-polarised) on 4 vCPUs (AMD EPYC).", "r²SCAN single point, 12 runs: from 18 s (30 atoms, 320 k-points) to 82 s (30 atoms, 108 k-points, spin-polarised, light settings) on 16 vCPUs (AMD EPYC), summing to 7.4 min.", "r²SCAN relaxation (30 atoms, 144 k-points, 6 steps): 31 s on 16 vCPUs (AMD EPYC).", "r²SCAN single point with band energies (30 atoms, 144 k-points, bands at 64 k-points): 35 s on 16 vCPUs (AMD EPYC).", "Together these used 2.4 vCPU-hours."]}}